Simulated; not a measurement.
{"formula": "ZnAl2O4", "space_group": "Fd-3m", "property": "the elastic constants, and the bulk, shear and Young's moduli", "method": {"name": "small strains, starting from the crystal as relaxed in AM05", "program": "VASP 6.6.1", "run_in": "AM05", "as_run": ["VASP strained the relaxed crystal, in AM05."], "in_general": "The cell is strained slightly along each independent direction, its atoms are relaxed, and the elastic constants are read from the stresses, in the ground state's own method and magnetic order. The moduli are Hill's means for a dense polycrystal at 0 K. They say how a perfect crystal gives at first, and nothing of when it yields or breaks. Our DFT code, VASP or ABINIT gives the forces and stresses, and our own scripts fit the constants to them. Outside our DFT code they also relax the atoms, and they correct VASP's stress for its cutoff."}, "notes": ["VASP strained the relaxed crystal, in AM05."], "values": {"bulk_modulus_in_GPa": 199, "shear_modulus_in_GPa": 105, "Young's_modulus_in_GPa": 267}, "structure": {"origin_choice": 2, "cell": {"a": 8.099}, "sites": [["Zn", "8a", 0.125, 0.125, 0.125], ["Al", "16d", 0.5, 0.5, 0.5], ["O", "32e", 0.2639, 0.2639, 0.2639]], "relaxed_in": "AM05", "starting_structure": "a measured one from the Crystallography Open Database"}, "notes_on_the_results": {"notes": ["Elastic constants in GPa (atoms relaxed under strains of about 1%): C₁₁ = 289, C₁₂ = 154, C₄₄ = 141.", "A polycrystal, by Hill's mean: bulk modulus 199 GPa, shear modulus 105 GPa, Young's modulus 267 GPa, Poisson's ratio 0.28."]}, "run_times": {"this_calculation": ["The learned potential PET-OMat, finite-difference Hessian to precondition DFT's relaxation, 3 runs (14 atoms): 9 to 12 s each on 4 vCPUs (Intel Xeon), summing to 32 s.", "VASP, AM05 relaxation in a fixed cell for the elastic constants, 3 runs (14 atoms, 5×5×5 k-mesh): from 44 s (2 steps) to 77 s (3 steps) on 16 vCPUs, summing to 3.1 min.", "Together these used 53 vCPU-minutes."]}}